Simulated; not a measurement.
{"step": "Ni(Me-amd)* → Ni(CH3NC(CH3)NCH2)* + H*", "abbreviations": {"Me-amd": "N,N'-dimethylacetamidinate, C4H9N2"}, "face": "Ni(111)", "about": "Part of a network of reactions for the thermal atomic layer deposition of Ni on itself. The slab was cut from the crystal at rev-vdW-DF2's lattice (a = 3.497 Å), and is 6.1 Å thick, with its lowest 50% of atoms held. It's a magnet in rev-vdW-DF2, with up to 0.7 μB on an atom, and the learned potentials that proposed its structures take no spin. In rev-vdW-DF2's tests of this slab with Cl, CO and an adatom, a finer k-mesh than the energies' moved an energy of adsorption by up to 0.01 eV (0.8%), a wider cell (where the site was the same) by 0.007 eV (0.4%), and more held layers by 0.01 eV (0.6%), where the percentages are of those energies' mean size. r²SCAN+rVV10 makes the clean slab a stronger magnet than rev-vdW-DF2 does (0.81 μB an atom against 0.65), and can stand apart on it: counted from CH₄ and H₂, it puts a C atom 0.48 eV higher, against at most 0.13 on the pure metals without spin.", "method": "Plane-wave PAW DFT in our DFT code. rev-vdW-DF2 made the structures and vibrations, from starts that learned potentials proposed, and r²SCAN+rVV10, optB88-vdW and RPBE are single points on those structures. optB88-vdW is close kin to rev-vdW-DF2, so their agreement shows little, and RPBE has no dispersion, so it binds large fragments too weakly. A star marks what is adsorbed. Each fragment is alone in its cell on a clean face, where a film that grows is crowded and rough. Energies are electronic, with no zero-point energy unless they say so. The slab is Ni64, with its lowest 32 atoms held, in a cell of 0.85 nm² by 25 Å, with a dipole correction. Its k-mesh is 2×2 shifted for structures and 3×3 shifted for energies, which are extrapolated from a Gaussian smearing of 0.2 eV. Each energy had a search for lower electronic states. rev-vdW-DF2's also tested for a magnet, and the other methods have spin only where it found one. Wavenumbers are with the slab held still, so by the reduced mass the stretch of a bond to one of its atoms is too low, by up to about half where that atom is much the lighter. Reactants and products are each at their lowest found, and apart, from runs that aren't among those timed here. Atoms count as bonded within 1.22 times the sum of their covalent radii plus 0.1 Å, and hollows of different stacking aren't told apart.", "search": "The learned potential PET-MAD began 18 scans and 40 guesses with the bonds half made, and refined the lowest, which it also tried at 24 other places. Another learned potential climbed from 32 copies of the lowest tops. DFT tried 4 of the lowest paths, and a lower one may exist. Moves between sites and conformers are taken to be faster than the step. One calculator jumped between all these structures, which is the likely cause of any warning on its trajectory's energy.", "known_errors": ["Against 15 barriers of small molecules on Ru, Rh, Ir and NiAl, derived from measurements (three are those of functionals that match molecular beams, one of them RPBE), the mean absolute error was 0.41 eV (46% of the mean size) in rev-vdW-DF2, 0.50 (55%) in r²SCAN+rVV10, 0.35 (39%) in optB88-vdW and 0.16 (18%) in RPBE. On average rev-vdW-DF2 put the 7 from the gas 0.56 eV (77%) too low, the 5 splittings on the surface 0.29 eV (31%) too low and the 3 recombinations 0.28 eV (22%) too high. In rev-vdW-DF2, 29 differences between them of over 0.2 eV (0.87 on average) were 58% off, and 86% had the right sign. So rev-vdW-DF2 missed our pass mark (0.2 eV and 25%, with differences under 50% off and 85% right in sign). RPBE met it. Trends between faces are barely tested. No measured case had a halogen, a precursor or a large ligand, or was on Mo or a silicide.", "In all 26 whole reactions that were checked against tabulated enthalpies (of metal halides, carbonyls and RuO₄), all four methods put the way from the gaseous precursor to the film too far uphill, by a mean 1.6 to 1.9 eV a molecule (47% to 57% of the mean size). Their spread doesn't show this error, and how it's shared among the steps is unknown.", "A random 162 steps were searched again on PET-MAD alone, about three times as hard and from another seed. In rev-vdW-DF2 its top was over 0.1 eV lower (about 14% of a typical barrier) in 24, and that much higher in 11. Only 10 of the lower ones were converged saddles that lead to the products, and those were at most 0.5 eV lower.", "As a test of the program alone, VASP made r²SCAN+rVV10 single points on the same structures for 1099 steps of smaller fragments without spin. Its barriers differed from our DFT code's by a mean 0.004 eV (0.6% of their mean size), and by at most 0.03."], "outcome": "The top is a saddle that was converged on DFT's forces, with a negative curvature along its mode. DFT relaxations from its two sides gave the structures before and after it. Those could stop at 0.05 eV/Å, so either may be a shelf and no true minimum.", "top_above_the_reactants_eV": {"rev-vdW-DF2": 0.67, "r²SCAN+rVV10": 0.79, "optB88-vdW": 0.78, "RPBE": 0.49, "range": "0.30 eV, 44% of their mean size (0.12 eV without RPBE)"}, "reaction_energy_eV": {"rev-vdW-DF2": -0.17, "r²SCAN+rVV10": -0.08, "optB88-vdW": -0.03, "RPBE": -0.23, "range": "0.20 eV, 157% of their mean size (0.14 eV without RPBE)", "signs": "too near zero to tell"}, "rates": {"about": "By transition-state theory, at kT/h over the highest in free energy of the top and the two sides, with no tunnelling, diffusion or count of equivalent paths. Where two fragments meet, a constant is per site, and is to be multiplied by both coverages. The adsorbate's atoms vibrate harmonically on a rigid slab, with imaginary modes and those under 50 cm⁻¹ raised to that, which understates the entropy of what is loosely bound.", "°C": [200, 300, 400], "forward": {"rev-vdW-DF2_zero_point_change_to_the_top_eV": -0.18, "rev-vdW-DF2_prefactor_over_the_top_at_300_°C_per_s": "9.7e+12", "log10_rate_constant_per_s": {"rev-vdW-DF2": [7.7, 8.7, 9.4], "r²SCAN+rVV10": [6.4, 7.6, 8.5], "optB88-vdW": [6.6, 7.7, 8.6], "RPBE": [9.6, 10.2, 10.7], "range": [3.2, 2.6, 2.2], "range_without_RPBE": [1.3, 1.1, 0.9]}}, "backward": {"rev-vdW-DF2_zero_point_change_to_the_top_eV": 0.02, "rev-vdW-DF2_prefactor_over_the_top_at_300_°C_per_s": "7.5e+12", "log10_rate_constant_per_s": {"rev-vdW-DF2": [3.7, 5.3, 6.5], "r²SCAN+rVV10": [3.3, 5.0, 6.2], "optB88-vdW": [4.1, 5.7, 6.8], "RPBE": [4.9, 6.3, 7.3], "range": [1.6, 1.3, 1.1], "range_without_RPBE": [0.8, 0.7, 0.6]}}}, "in_rev-vdW-DF2": {"apart": {"Ni(Me-amd)*": "Ni to 4 Ni; N to 1 Ni (×2)", "Ni(CH3NC(CH3)NCH2)*": "Ni to 3 Ni; C to 2 Ni; N to 1 Ni", "H*": "H to 3 Ni"}, "along_the_path": {"before": {"eV_against_the_top_on_the_structures_mesh": -0.52, "parting_C2–H3_Å": 1.11, "bonded": "Ni to 3 Ni; N to 1 Ni"}, "top": {"eV_against_the_top_on_the_structures_mesh": 0.0, "parting_C2–H3_Å": 1.5, "bonded": "Ni to 3 Ni; C to 1 Ni; H to 1 Ni; N to 1 Ni"}, "after": {"eV_against_the_top_on_the_structures_mesh": -0.81, "parting_C2–H3_Å": 2.77, "bonded": "Ni to 3 Ni; C to 2 Ni; H to 3 Ni; N to 1 Ni"}}, "at_the_top": {"bonds_to_the_slab_Å": {"Ni1–Ni(s)": [2.26, 2.29, 2.36], "C2–Ni(s)": [2.08], "H3–Ni(s)": [1.56], "N6–Ni(s)": [1.92]}, "own_bonds_Å": {"C2–N6": 1.43, "N6–C7": 1.34, "C7–C8": 1.51, "Ni1–N12": 1.85, "C7–N12": 1.33, "N12–C13": 1.46}, "bader_charge_e": -0.2, "bader_charges_e": {"Ni1": 0.29, "C2": 0.2, "N6": -1.08, "C7": 1.02, "C8": 0.01, "N12": -1.1, "C13": 0.34}, "work_function_eV": {"clean": 5.33, "with_it": 3.6}, "d_band_centre_of_the_bonded_atoms_when_clean_eV": -1.46, "moment_of_the_cell_μB": {"clean": 41.45, "with_it": 41.64}, "largest_move_of_a_slab_atom_Å": 0.26, "wavenumbers_cm-1": "944i 48 82 85 105 112 141 157 172 195 224 254 286 328 382 415 532 537 554 631 695 843 983 997 1020 1054 1070 1122 1142 1169 1348 1367 1373 1388 1414 1435 1445 1456 1473 1666 2852 2900 2944 2946 2954 2992 3020 3052", "structure_Å": "Ni1 0.00 0.00 1.77; C2 4.36 -1.29 2.12; H3 5.01 -0.27 1.22; H4 4.84 -0.71 2.92; H5 4.75 -2.33 2.14; N6 2.93 -1.18 2.08; C7 2.27 -0.94 3.23; C8 2.98 -1.18 4.54; H9 3.39 -0.24 4.94; H10 3.80 -1.89 4.43; H11 2.28 -1.57 5.29; N12 1.00 -0.53 3.23; C13 0.28 -0.39 4.50; H14 0.15 -1.36 5.01; H15 0.79 0.30 5.19; H16 -0.72 0.01 4.29; Ni(s) -1.35 0.82 0.02; Ni(s) -0.12 -1.37 -0.03; Ni(s) 1.14 0.86 -0.02; Ni(s) 4.85 -1.34 0.09; Ni(s) 2.35 -1.30 0.25"}}, "run_times": ["a search for a fragment's poses with the learned potential PET-MAD (80 atoms): 1,035 s on 16 vCPUs (AMD EPYC).", "a search for a step's saddles with the learned potential PET-MAD (80 atoms): 1,402 s on 16 vCPUs (AMD EPYC).", "rev-vdW-DF2 search for a saddle and its ends in our DFT code, with the learned potential PET-MAD choosing the steps, 2 runs (80 atoms): 705 to 1,398 s each on 16 vCPUs (AMD EPYC).", "rev-vdW-DF2 relaxation of a slab in our DFT code (64 atoms): 78 s on 16 vCPUs (AMD EPYC).", "rev-vdW-DF2 single point on a slab in our DFT code, with a search for lower electronic states, 3 runs (64 to 80 atoms): 123 to 625 s each on 16 vCPUs (AMD EPYC, Intel Xeon).", "r²SCAN+rVV10 single point on a slab in our DFT code, with a search for lower electronic states, 2 runs (64 to 80 atoms): 859 to 1,481 s each on 16 vCPUs (AMD EPYC, Intel Xeon).", "optB88-vdW single point on a slab in our DFT code, with a search for lower electronic states, 2 runs (64 to 80 atoms): 373 to 463 s each on 16 vCPUs (AMD EPYC, Intel Xeon).", "RPBE single point on a slab in our DFT code, with a search for lower electronic states, 2 runs (64 to 80 atoms): 155 to 187 s each on 16 vCPUs (AMD EPYC, Intel Xeon).", "searches for saddles and their ends with a learned potential, and not DFT (80 atoms): 24 s on one shared H100.", "rev-vdW-DF2 force constants of an adsorbate by finite differences in our DFT code, 3 runs (80 atoms): 852 to 1,506 s each on 16 vCPUs (AMD EPYC, Intel Xeon)."]}